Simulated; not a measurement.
{"formula": "C12H21NO", "space_group": "P-1", "property": "relaxed structure and formation energy", "method": {"name": "r²SCAN+rVV10", "program": "dft", "known_error": "On molecular and organic crystals with hydrogen in our tests, none with a Hubbard U, it put 14 formation energies 0.1 eV per atom below their measured enthalpies, and made volumes 5% too small, on average. Its competing phases and elements may have used any of our builds. Put on one zero, their energies agreed within 0.13 meV per atom in nine of ten, but about one magnetic run in fifty ended in another state."}, "notes": ["The hull is built from a list of measured and predicted phases of these elements, in the same method. Most of those were relaxed by a learned potential and then loosely by DFT, which in a few left the potential's cell as it was.", "The formation energy leaves out zero-point energy, which matters with so much hydrogen.", "The cohesive energy is relative to free atoms, and not to free molecules.", "An organic compound can lie far above the hull and still keep, since its bonds change only over high barriers.", "The groups are judged by their atoms' distances, and leave out bonds to metals.", "A label such as C1 counts that element's sites, in the structure's order.", "The formation energy is relative to graphite, H₂ molecules, O₂ molecules and N₂ molecules.", "Our list of phases has no other structure of this formula, so none was compared.", "In a crystal of molecules, the gap in r²SCAN+rVV10 was typically 35 to 45% narrower than by G₀W₀ in our tests."], "structure": {"cell": {"a": 5.86, "b": 7.338, "c": 13.286, "alpha": 89.22, "beta": 86.91, "gamma": 76.51}, "sites": [["C", "2i", 0.0486, 0.0843, 0.2414], ["C", "2i", 0.0592, 0.7584, 0.1766], ["C", "2i", 0.0865, 0.0418, 0.8116], ["C", "2i", 0.1238, 0.7397, 0.7378], ["C", "2i", 0.1291, -0.0028, 0.3457], ["C", "2i", 0.122, 0.676, 0.2797], ["C", "2i", 0.184, 0.2254, 0.0744], ["C", "2i", 0.2528, 0.128, 0.174], ["C", "2i", 0.2678, 0.1148, 0.3999], ["C", "2i", 0.2603, 0.7887, 0.3383], ["C", "2i", 0.2976, 0.7026, 0.4431], ["C", "2i", 0.3954, 0.278, 0.0203], ["H", "2i", -0.0395, 0.6704, 0.324], ["H", "2i", 0.0341, 1.0016, 0.6093], ["H", "2i", 0.0432, 0.3249, 0.8609], ["H", "2i", 0.0428, 0.3515, 0.0874], ["H", "2i", 0.1423, 0.979, 0.8839], ["H", "2i", 0.1139, 0.1341, 0.0262], ["H", "2i", 0.1312, 0.715, 0.4866], ["H", "2i", 0.1859, 0.2644, 0.3949], ["H", "2i", 0.2188, 0.7532, 0.1289], ["H", "2i", 0.2462, 0.045, 0.7658], ["H", "2i", 0.2273, 0.5319, 0.2731], ["H", "2i", 0.2769, 0.0788, 0.4798], ["H", "2i", 0.3412, 0.2153, 0.2167], ["H", "2i", 0.3526, 0.3455, 0.9477], ["H", "2i", 0.3813, -0.0042, 0.1605], ["H", "2i", 0.4123, 0.7674, 0.4851], ["H", "2i", 0.3811, 0.5538, 0.4351], ["H", "2i", 0.4473, 0.0919, 0.3677], ["H", "2i", 0.464, 0.3737, 0.0662], ["H", "2i", 0.4323, 0.3505, 0.7151], ["H", "2i", 0.5375, 0.1535, 0.0061], ["O", "2i", 0.4838, 0.7808, 0.2873], ["N", "2i", 0.2664, 0.6036, 0.723]], "relaxed_in": "r²SCAN+rVV10", "before_relaxation": {"source": "a measured one from the Crystallography Open Database", "space_group": "P-1", "cell": {"a": 6.046, "b": 7.489, "c": 13.794, "alpha": 87.6, "beta": 87.2, "gamma": 75.28}, "sites": [["C", "2i", 0.0523, 0.0897, 0.2383], ["C", "2i", 0.0702, 0.7705, 0.179], ["C", "2i", 0.0749, 0.0324, 0.8116], ["C", "2i", 0.1199, 0.7344, 0.7415], ["C", "2i", 0.1329, 0.0011, 0.3397], ["C", "2i", 0.1362, 0.6866, 0.2782], ["C", "2i", 0.1767, 0.2349, 0.0782], ["C", "2i", 0.2456, 0.1368, 0.1731], ["C", "2i", 0.2609, 0.1163, 0.3931], ["C", "2i", 0.2663, 0.7948, 0.3346], ["C", "2i", 0.3057, 0.7084, 0.4364], ["C", "2i", 0.3697, 0.2932, 0.0227], ["H", "2i", 0.0005, 0.6815, 0.3148], ["H", "2i", 0.0025, 0.9972, 0.6221], ["H", "2i", 0.0147, 0.3008, 0.8513], ["H", "2i", 0.0567, 0.3418, 0.0906], ["H", "2i", 0.1138, 0.9816, 0.8746], ["H", "2i", 0.1229, 0.1543, 0.0391], ["H", "2i", 0.1623, 0.7113, 0.4686], ["H", "2i", 0.1729, 0.2408, 0.3944], ["H", "2i", 0.2048, 0.771, 0.1405], ["H", "2i", 0.2107, 0.0344, 0.7743], ["H", "2i", 0.2299, 0.565, 0.2704], ["H", "2i", 0.285, 0.0685, 0.4578], ["H", "2i", 0.3142, 0.213, 0.2087], ["H", "2i", 0.3156, 0.3535, 0.9633], ["H", "2i", 0.3555, 0.0243, 0.1595], ["H", "2i", 0.3858, 0.7763, 0.472], ["H", "2i", 0.3932, 0.5841, 0.4321], ["H", "2i", 0.4045, 0.1108, 0.3605], ["H", "2i", 0.4234, 0.3756, 0.0604], ["H", "2i", 0.4442, 0.3343, 0.7186], ["H", "2i", 0.4908, 0.1875, 0.0096], ["O", "2i", 0.4821, 0.791, 0.286], ["N", "2i", 0.254, 0.6005, 0.7277]]}}, "values": {"formation_energy_eV_per_atom": -0.184, "energy_above_hull_meV_per_atom": 98, "cohesive_energy_eV_per_atom": 4.45, "band_gap_eV": 5.56, "gap_is_direct": false, "least_direct_gap_eV": 5.57, "density_g_per_cm3": 1.17, "volume_Å3_per_atom": 7.93, "magnetic_order": "none", "covalent_groups_of_non_metals_per_formula_unit": {"C12H21NO": 1}, "dimensions_of_bonding": 0, "is_polar": false, "nearest_neighbours_Å": {"H–O": 0.97, "C–H": 1.09, "C–N": 1.15, "C–O": 1.43, "C–C": 1.46}, "neighbours": {"C1": "4 C (1 at 1.46, 2 at 1.55 and 1 at 1.57 Å)", "C2, C3, C6, C7 and C8": "2 H at 1.09 to 1.10 Å (106 to 107° apart) and 2 C at 1.52 to 1.55 Å (C–C–C 110 to 116°)", "C4": "1 N at 1.15 Å and 1 C at 1.46 Å (N–C–C 177°)", "C5": "1 H at 1.10 Å and 3 C (1 at 1.53, 1 at 1.55 and 1 at 1.57 Å)", "C9, C11 and C12": "3 H at 1.09 Å and 1 C at 1.52 to 1.53 Å", "C10": "1 O at 1.43 Å and 3 C (2 at 1.53 and 1 at 1.55 Å)", "H1, H2, H3, H4, H5, H6, H7, H8, H9, H10, H11, H12, H13, H14, H15, H16, H17, H18, H19 and H21": "1 C at 1.09 to 1.10 Å", "H20": "1 O at 0.97 Å, facing 1 N at 1.89 Å (O–H···N 179°)", "O": "1 H at 0.97 Å and 1 C at 1.43 Å", "N": "1 C at 1.15 Å"}, "lowest_mixture_of_other_formulas": [{"formula": "CH4", "space_group": "I-43m", "share_of_atoms": 0.571, "formation_energy_eV_per_atom": -0.258, "structure_is_from": "the Materials Project"}, {"formula": "C", "share_of_atoms": 0.229}, {"formula": "NH3·H2O", "space_group": "Pbca", "share_of_atoms": 0.2, "formation_energy_eV_per_atom": -0.675}], "energy_above_that_mixture_meV_per_atom": 98}, "measured": ["Measured at 294 K: a = 6.046 Å, b = 7.489 Å, c = 13.794 Å, α = 87.60°, β = 87.20° and γ = 75.28° (Journal of Organic Chemistry, 2006; COD 4021478). The relaxed volume is 8.0% smaller. In the measured cell, the relaxed fractional coordinates put every atom but H within 0.17 Å of its measured place, and every H within 0.34 Å. A measured place of H is often rough, above all where it was found with X-rays, which hardly see H and put it too near the atom that it is bonded to."], "notes_on_the_results": {"notes": ["DFT reaches this structure both by itself and after a learned potential has taken the relaxation's first steps. No distortion of lower symmetry was looked for, except any that an order of spins or orbitals brings, so the crystal may be unstable against one.", "Its volume ends 8% smaller than in the measured structure from which it began. The calculation leaves out thermal and zero-point expansion.", "The strongest bonds, judged by their lengths, form separate C₁₂H₂₁ON groups, and the shortest contact between those is H–N at 1.89 Å. Between atoms other than H it is O–N at 2.86 Å.", "No moments survive from a start with parallel spins.", "The band gap is indirect, from the zone-boundary point k = (0, 0.5, 0.5) to Γ. The least direct gap lies at Γ. Here k is in the reciprocal axes of the conventional cell."]}, "run_times": {"relaxation_and_ground_state": ["The learned potential PET-MAD, first guess at the structure, which DFT may not use (70 atoms): 69 s on 4 vCPUs (AMD EPYC).", "r²SCAN+rVV10 single point, 2 runs (70 atoms, 18 k-points, spin-polarised): 13 to 25 s each on 16 vCPUs (Intel Xeon).", "r²SCAN+rVV10 relaxation, 4 runs (70 atoms): from 13 s (18 k-points, 2 steps) to 64 s (18 k-points, 12 steps) on 16 vCPUs (Intel Xeon), summing to 2.5 min.", "r²SCAN+rVV10 single point with band energies, 2 runs (70 atoms, 18 k-points): 20 s (bands at 22 k-points) and 26 s (bands at 81 k-points) on 16 vCPUs.", "Together these used 67 vCPU-minutes."]}}